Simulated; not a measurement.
{"formula": "Pd4Cu5Sb", "space_group": "P-1", "property": "plasma frequency and Fermi velocity", "method": {"name": "r²SCAN", "program": "The DFT code and BoltzTraP2 26.3.1", "known_error": "In our tests on 28 metals, its plasma frequencies missed the measured ones by 13% in the median and were mostly too high, most of all in the magnets Fe and FeSn, at 1.7 and 2.6 times the measured."}, "notes": ["BoltzTraP2 interpolated the bands from 5743 irreducible k-points. The sums over the Fermi surface are at 300 K, without spin–orbit coupling. The plasma frequency is Drude's, unscreened. All electrons are taken to have one mean free path λ, which isn't calculated. Correlations that make electrons heavier are left out."], "values": {"plasma_frequency_eV": 4.86, "rms_fermi_velocity_1e5_m_per_s": 6.64, "resistivity_times_mean_free_path_1e-16_ohm_m2": 14.5, "lowest_plasma_frequency_eV": 3.87, "highest_plasma_frequency_eV": 5.99, "resistivity_times_mean_free_path_along_best_axis_1e-16_ohm_m2": 9.97, "resistivity_times_mean_free_path_along_worst_axis_1e-16_ohm_m2": 20.6}, "structure": {"cell": {"a": 4.55, "b": 5.397, "c": 6.134, "alpha": 76.42, "beta": 74.17, "gamma": 76.66}, "sites": [["Pd", "2i", 0.1911, 0.8032, 0.6072], ["Pd", "2i", 0.3855, 0.6112, 0.2021], ["Cu", "1a", 0, 0, 0], ["Cu", "2i", 0.2127, 0.2897, 0.5907], ["Cu", "2i", 0.4149, 0.085, 0.204], ["Sb", "1c", 0, 0.5, 0]], "relaxed_in": "r²SCAN", "starting_structure": "a calculated one from the Alexandria database"}, "ground_state": {"method": "r²SCAN", "program": "dft", "energy_above_hull_meV_per_atom": 44, "magnetic_order": "none"}, "notes_on_the_results": {"notes": ["The plasma frequency is 5.99 eV at 24° from a, 4.46 at 22° from [1−11] and 3.87 at 25° from [1−1−1], with a root mean square of 4.86. On their own k-mesh, these sums have 0.28 states per eV and atom at the Fermi level.", "The resistivity times λ is 9.97 × 10⁻¹⁶ Ω m² at 23° from a, 17.1 at 13° from [1−11] and 20.6 at 15° from [1−1−1], with a harmonic mean of 14.5."]}, "run_times": {"this_property": ["r²SCAN single point with band energies, 8 runs (10 atoms, 360 k-points): from 56 s (bands at 320 k-points) to 2.7 min (bands at 683 k-points) on 4 vCPUs, summing to 12 min.", "r²SCAN single point with band energies, 7 runs (10 atoms, 360 k-points): from 17 s to 41 s (both of those: bands at 821 k-points) on 16 vCPUs, summing to 3.2 min.", "BoltzTraP2, band interpolation and Boltzmann transport, 3 runs (10 atoms): from 8 s (5 bands, 282 irreducible k-points) to 25 s (6 bands, 2,048 irreducible k-points) on 4 vCPUs (AMD EPYC), summing to 46 s.", "BoltzTraP2, band interpolation and Boltzmann transport (10 atoms, 6 bands, 5,743 irreducible k-points): 72 s on 32 vCPUs (AMD EPYC).", "Together these used 2.3 vCPU-hours."]}}